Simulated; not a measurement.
{"material": "amorphous Sr₀.₆Ta₀.₄O₁.₆ on 4H-SiC", "family": "amorphous insulators on GaN and silicon carbide", "design": {"channel": "4H-SiC", "host": "Sr", "guest": "Ta", "share": 0.4, "nitrogen": 0}, "what": "one cell of amorphous Sr₀.₆Ta₀.₄O₁.₆", "formula": "Sr24Ta16O64", "method": "Quenched from the melt with the learned potential PET-MAD, which also gave the vibrations, and relaxed with its cell in r²SCAN (our DFT code). The gap with vibrations is from one snapshot, so its difference from the gap at rest is noisy. A gap is at Γ. It passes over one filled level for every 20 anions, and up to as many empty ones that are spread over fewer than ten atoms. The optical permittivity is from r²SCAN in VASP.", "check_against_measurements": {"summary": "Barriers for holes were compared with 18 photoemission values from three groups, mostly of simple oxides on GaN. A change of insulator within one group's values was 0.63 eV off, against 1.03 eV for predicting no change, but among the metal oxides alone it was hardly better than predicting no change. Barriers for electrons failed the same check (1.6 eV off, no better than no change), and oxynitrides, the interface's own dipole and the other properties are unchecked.", "properties": {"barrier for holes": {"bar": "missed, with an error in a change of 0.63 eV, where 0.5 was allowed and predicting no change gives 1.03", "least_change_taken_as_resolved": "0.65 eV"}}, "failed": {"barrier for electrons": "an error in a change of 1.63 eV, against a bar of 0.50 and 1.60 for predicting no change"}}, "known_limit": "Against 12 measured cases on GaN and SiC, ten of this method's conduction edges were within about 0.8 eV, as often high as low. MgO's was about 3 eV too low, and that of an oxide of Al and Ti 1.5 eV too high. So a change in the barrier for electrons between insulators was no better than predicting none.", "caveats": ["By our own rule, a cell is partly crystallised if its cations' strongest Bragg peak is over half a perfect crystal's. Glassy ones have 0.15 to 0.4 of it, and some lie between.", "The hybrid's gaps of these glasses can miss those of real films by about 2 eV either way. Silica's is 9.9 eV against a measured 8.9 (Afanas'ev and Stesmans, 2000), and MgO's barriers on GaN are 2.3 eV for holes and 0.1 for electrons, against a measured 1.2 and 2.8 (Supardan and colleagues, 2019)."], "quench_ps": 13.8, "partly_crystallised": false, "density_g_cm3": 5.528, "optical_permittivity_zz": 3.131, "gap_ev": {"r2scan": 3.884, "hse06": 4.866, "dielectric_dependent_pbe0": 6.208, "dielectric_dependent_pbe0_with_vibrations": 6.055}, "cations": {"Sr": {"anions_around": 6.5, "median_bond_angstrom": 2.561}, "Ta": {"anions_around": 4.812, "median_bond_angstrom": 1.878}}, "largest_force_left_ev_angstrom": 0.032, "structure_from_learned_potential": {"lattice_angstrom": [[12.219, 0.0, 0.0], [0.0, 12.219, 0.0], [0.0, 0.0, 12.219]], "sites_fractional": [["O", 0.2296, 0.4473, 0.444], ["O", 0.7947, 0.4166, 0.2902], ["O", 0.6888, 0.2121, 0.3178], ["O", 0.9977, 0.7232, 0.4061], ["O", 0.7869, 0.7751, 0.9093], ["O", 0.337, 0.283, 0.1575], ["Ta", 0.6342, 0.8132, 0.9011], ["Ta", 0.9148, 0.4813, 0.6699], ["Sr", 0.5385, 0.6163, 0.2117], ["O", 0.6222, 0.8383, 0.7532], ["Sr", 0.256, 0.4649, 0.7514], ["O", 0.8003, 0.0664, 0.1072], ["O", 0.4271, 0.1594, 0.3426], ["Ta", 0.681, 0.3346, 0.2308], ["Ta", 0.7869, 0.2131, 0.7237], ["O", 0.5486, 0.4066, 0.2468], ["Sr", 0.4345, 0.8559, 0.6759], ["Ta", 0.599, 0.8327, 0.4325], ["O", 0.8611, 0.8394, 0.1305], ["O", 0.1184, 0.3015, 0.8662], ["Sr", 0.8701, 0.8594, 0.3343], ["Sr", 0.1848, 0.9279, 0.1204], ["Sr", 0.7648, 0.7264, 0.6736], ["O", 0.7042, 0.3187, 0.8045], ["O", 0.7232, 0.7481, 0.4772], ["O", 0.9277, 0.4761, 0.8399], ["Sr", 0.4347, 0.0227, 0.9504], ["O", 0.2224, 0.1085, 0.207], ["O", 0.9227, 0.1158, 0.6721], ["O", 0.0736, 0.2614, 0.4751], ["Sr", 0.1585, 0.6378, 0.3269], ["O", 0.3805, 0.5908, 0.0543], ["O", 0.8937, 0.0418, 0.442], ["O", 0.251, 0.6832, 0.5021], ["Ta", 0.9442, 0.081, 0.1526], ["O", 0.7307, 0.0863, 0.7817], ["Sr", 0.6842, 0.1547, 0.9674], ["O", 0.9256, 0.3198, 0.7134], ["O", 0.9642, 0.351, 0.0311], ["Sr", 0.1102, 0.0963, 0.3672], ["O", 0.5285, 0.7886, 0.305], ["O", 0.9167, 0.4343, 0.5187], ["O", 0.1636, 0.4839, 0.1345], ["Ta", 0.0863, 0.414, 0.4788], ["Sr", 0.1466, 0.2632, 0.0921], ["Sr", 0.8606, 0.2528, 0.4232], ["Sr", 0.5819, 0.4315, 0.6866], ["O", 0.53, 0.9355, 0.524], ["O", 0.9098, 0.8702, 0.639], ["O", 0.5092, 0.1518, 0.1029], ["Ta", 0.9507, 0.002, 0.5763], ["O", 0.7674, 0.5171, 0.6568], ["Sr", 0.3794, 0.3642, 0.3451], ["Ta", 0.2264, 0.5966, 0.055], ["O", 0.628, 0.6095, 0.8379], ["O", 0.4776, 0.2161, 0.8732], ["O", 0.6781, 0.9422, 0.3574], ["O", 0.5121, 0.2382, 0.6232], ["O", 0.6344, 0.7469, 0.0649], ["O", 0.618, 0.951, 0.9634], ["O", 0.9569, 0.6311, 0.6823], ["O", 0.0113, 0.9745, 0.241], ["Sr", 0.084, 0.7597, 0.5824], ["Sr", 0.9108, 0.9991, 0.8692], ["O", 0.3913, 0.9812, 0.1533], ["O", 0.0912, 0.4534, 0.6324], ["O", 0.4056, 0.5066, 0.6037], ["Ta", 0.3859, 0.6142, 0.4977], ["O", 0.4932, 0.7175, 0.5305], ["Sr", 0.5982, 0.94, 0.1746], ["Ta", 0.5016, 0.5963, 0.9262], ["O", 0.1827, 0.7188, 0.1334], ["Ta", 0.3817, 0.132, 0.2004], ["O", 0.979, 0.2072, 0.2336], ["O", 0.8839, 0.1999, 0.8812], ["O", 0.4333, 0.4839, 0.8504], ["O", 0.3926, 0.0422, 0.7418], ["Ta", 0.9719, 0.3269, 0.8827], ["O", 0.0971, 0.9939, 0.5421], ["O", 0.1731, 0.5893, 0.9134], ["Sr", 0.4769, 0.3422, 0.0348], ["O", 0.5803, 0.5202, 0.0331], ["Ta", 0.4202, 0.1914, 0.7335], ["O", 0.2292, 0.8267, 0.7179], ["O", 0.0357, 0.0789, 0.033], ["O", 0.7638, 0.6596, 0.2358], ["O", 0.263, 0.9423, 0.9426], ["O", 0.0313, 0.4865, 0.3526], ["Sr", 0.9512, 0.4725, 0.1752], ["Sr", 0.8452, 0.5911, 0.4106], ["Ta", 0.7868, 0.717, 0.0966], ["Sr", 0.5925, 0.1164, 0.4717], ["O", 0.1005, 0.0371, 0.7789], ["Sr", 0.1116, 0.2053, 0.68], ["O", 0.4787, 0.7541, 0.9054], ["O", 0.4048, 0.5655, 0.3553], ["O", 0.8721, 0.5999, 0.0392], ["O", 0.697, 0.321, 0.0791], ["Ta", 0.1691, 0.913, 0.8276], ["Sr", 0.9835, 0.6648, 0.8847], ["O", 0.2942, 0.2724, 0.7117], ["Sr", 0.746, 0.4679, 0.9387], ["O", 0.0499, 0.8465, 0.8927], ["O", 0.7393, 0.2266, 0.5795]]}, "structure_after_r2scan": {"lattice_angstrom": [[12.015, -0.079, -0.131], [-0.079, 12.218, 0.049], [-0.131, 0.049, 12.324]], "sites_fractional": [["O", 0.2344, 0.4671, 0.4524], ["O", 0.789, 0.4184, 0.2797], ["O", 0.6833, 0.2131, 0.3169], ["O", 0.995, 0.7015, 0.4103], ["O", 0.7901, 0.7999, 0.9216], ["O", 0.3264, 0.2806, 0.1529], ["Ta", 0.633, 0.8288, 0.9043], ["Ta", 0.9154, 0.4814, 0.6648], ["Sr", 0.542, 0.6225, 0.2105], ["O", 0.6272, 0.8398, 0.7555], ["Sr", 0.2564, 0.4644, 0.7574], ["O", 0.7868, 0.0609, 0.1131], ["O", 0.422, 0.169, 0.3465], ["Ta", 0.6723, 0.3321, 0.2249], ["Ta", 0.7922, 0.2083, 0.7235], ["O", 0.5404, 0.4066, 0.2396], ["Sr", 0.4381, 0.8611, 0.6692], ["Ta", 0.5929, 0.8326, 0.4263], ["O", 0.8735, 0.8618, 0.1356], ["O", 0.1225, 0.3102, 0.8756], ["Sr", 0.8707, 0.8451, 0.3525], ["Sr", 0.1897, 0.9186, 0.134], ["Sr", 0.7544, 0.7211, 0.661], ["O", 0.7153, 0.319, 0.8002], ["O", 0.7133, 0.7373, 0.4655], ["O", 0.9231, 0.4787, 0.831], ["Sr", 0.4143, 0.0286, 0.9587], ["O", 0.2183, 0.1052, 0.2119], ["O", 0.926, 0.0984, 0.6888], ["O", 0.0902, 0.2629, 0.4787], ["Sr", 0.155, 0.6344, 0.3278], ["O", 0.3853, 0.59, 0.0558], ["O", 0.9015, 0.0578, 0.4391], ["O", 0.2523, 0.6936, 0.4951], ["Ta", 0.9352, 0.0459, 0.1625], ["O", 0.7287, 0.0857, 0.7851], ["Sr", 0.6816, 0.1579, 0.9651], ["O", 0.9327, 0.3169, 0.7127], ["O", 0.9512, 0.3659, 0.0252], ["Sr", 0.112, 0.0905, 0.3738], ["O", 0.5209, 0.7963, 0.2976], ["O", 0.9215, 0.4285, 0.515], ["O", 0.1674, 0.4799, 0.1358], ["Ta", 0.09, 0.4153, 0.4806], ["Sr", 0.1271, 0.2528, 0.1015], ["Sr", 0.8648, 0.2546, 0.4099], ["Sr", 0.582, 0.4336, 0.6912], ["O", 0.5263, 0.9377, 0.5153], ["O", 0.8909, 0.8612, 0.5903], ["O", 0.5071, 0.1588, 0.1107], ["Ta", 0.9426, 0.0024, 0.5725], ["O", 0.7658, 0.5137, 0.6342], ["Sr", 0.3656, 0.3735, 0.3328], ["Ta", 0.2286, 0.5944, 0.0569], ["O", 0.6312, 0.5917, 0.8297], ["O", 0.4795, 0.2171, 0.8784], ["O", 0.6838, 0.9404, 0.36], ["O", 0.5191, 0.235, 0.6315], ["O", 0.6411, 0.7646, 0.0691], ["O", 0.6006, 0.9642, 0.9596], ["O", 0.951, 0.6328, 0.6786], ["O", 0.0196, 0.9562, 0.2622], ["Sr", 0.0832, 0.7602, 0.5826], ["Sr", 0.9128, 0.9984, 0.8772], ["O", 0.3893, 0.986, 0.1573], ["O", 0.0908, 0.462, 0.6329], ["O", 0.4037, 0.5169, 0.6165], ["Ta", 0.3822, 0.6131, 0.4994], ["O", 0.493, 0.7188, 0.5286], ["Sr", 0.6035, 0.9577, 0.1763], ["Ta", 0.5101, 0.5931, 0.9242], ["O", 0.1798, 0.7124, 0.136], ["Ta", 0.378, 0.1363, 0.205], ["O", 0.975, 0.179, 0.2313], ["O", 0.8927, 0.1982, 0.8832], ["O", 0.4323, 0.4765, 0.8614], ["O", 0.3918, 0.0408, 0.749], ["Ta", 0.9727, 0.3312, 0.8804], ["O", 0.0928, 0.9897, 0.5543], ["O", 0.1723, 0.59, 0.916], ["Sr", 0.4681, 0.3468, 0.0345], ["O", 0.5923, 0.53, 0.0365], ["Ta", 0.4236, 0.1899, 0.7385], ["O", 0.2397, 0.8346, 0.7078], ["O", 0.0273, 0.0491, 0.0451], ["O", 0.7796, 0.6717, 0.2304], ["O", 0.2582, 0.9032, 0.9506], ["O", 0.034, 0.4677, 0.3453], ["Sr", 0.9487, 0.4882, 0.1706], ["Sr", 0.8341, 0.5792, 0.4102], ["Ta", 0.7968, 0.7377, 0.094], ["Sr", 0.5911, 0.1205, 0.474], ["O", 0.1372, 0.0538, 0.8034], ["Sr", 0.1128, 0.2024, 0.6856], ["O", 0.4877, 0.7493, 0.9039], ["O", 0.4153, 0.5658, 0.3602], ["O", 0.8755, 0.6182, 0.0343], ["O", 0.6886, 0.3215, 0.075], ["Ta", 0.1776, 0.9111, 0.8207], ["Sr", 0.9864, 0.6654, 0.8779], ["O", 0.298, 0.2731, 0.7144], ["Sr", 0.7534, 0.465, 0.9457], ["O", 0.0376, 0.8469, 0.8368], ["O", 0.7521, 0.215, 0.577]]}, "run_times": ["r²SCAN and HSE06 on the channel's crystal in our DFT code (8 atoms): 8 s on 16 vCPUs (Intel Xeon).", "melt, quench and vibrations of the glass with PET-MAD, 6 runs (104 atoms): 2,223 to 2,954 s each on 4 vCPUs (AMD EPYC).", "r²SCAN relaxation of the glass in our DFT code, 6 runs (104 atoms): 167 to 684 s each on 16 vCPUs (AMD EPYC).", "levels of the glass in our DFT code, once with HSE06 and twice with dielectric-dependent PBE0, 6 runs (104 atoms): 292 to 450 s each on 16 vCPUs (AMD EPYC).", "melt and quench of the insulator on the channel with PET-MAD, 10 runs (271 atoms): 1,277 to 4,691 s each on 16 vCPUs (AMD EPYC).", "r²SCAN relaxation of the stack in our DFT code, 10 runs (367 atoms): 240 to 507 s each on 16 vCPUs (AMD EPYC)."]}